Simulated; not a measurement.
{"material": "amorphous Hf₈₁Mg₁₉ oxynitride with 39% N", "family": "amorphous high-κ oxides", "design": {"base": "Hf", "second": "Mg", "second_percent": 19, "third": null, "third_percent": 0, "fourth": null, "fourth_percent": 0, "nitrogen": 39}, "nominal_atomic_percent": {"Hf": 32.21, "Mg": 7.56, "N": 23.49, "O": 36.74}, "method": "One cell of this glass, which learned potentials quenched from the melt and DFT then relaxed. One cell's values scatter about the glass's. Springs kept the hot anions from pairing. So fast a quench leaves more disorder than a real glass has, and the composition may really crystallise or unmix. VASP then calculated the cells in r²SCAN+rVV10 at one k-point, without spin. A cell counts as relaxed if no force is over 0.15 eV/Å. A learned potential proposes how the ions follow a strain or a field, and directions in which it slides are pinned. That can leave one cell's modulus a fifth too high. The moduli are Voigt's averages, an upper bound. Neighbours are counted within 1.32 times the cation's usual distance to its three nearest anions, and their means are over the cations. The mean bond length averages each kind of bond's median. The formation energy is from the elements' crystals and molecules, whose runs had their own cutoff and k-meshes, with no correction. The electrons' responses are plain r²SCAN's. The spectrum is of independent electrons on a finer mesh, with the empty bands raised by HSE06's shift. Tauc's line is fitted where α is 30,000 to 200,000 per cm, and no gap is given where it ends well below the cells' lowest transitions. The index is at 633 nm, from ε∞ in a finite field, with that spectrum's dispersion.", "check_against_measurements": {"summary": "Against measurements on dense films and bulk glasses of oxides and oxynitrides, this method's mean error, and its root-mean-square error in a change, were: density 1% low and 5% (45 cases); Young's modulus 18% low and 21% (29 cases); index 1% high and 3% (34 cases); dielectric constant κ 3% low and 37% (76 cases); Tauc gap 13% low and 23% (31 cases, and 1 with no value). Over amorphous materials of all sorts, they were 1% high and 2% for 50 bond lengths, and 1% high and 13% for 53 coordination numbers. No formation energy or thermal conductivity was compared.", "properties": {"density": {"bar": "met", "least_change_taken_as_resolved": "12%"}, "Young's modulus": {"bar": "missed, with an error in a change of 21% (23% among films), against a bar of 11% and 64% for predicting no change", "least_change_taken_as_resolved": "26%"}, "refractive index": {"bar": "missed, with an error in a change of 4.1% among films, against a bar of 3.5% and 19% for predicting no change", "least_change_taken_as_resolved": "7%"}, "dielectric constant κ": {"bar": "missed, with an error in a change of 37% (45% among films), against a bar of 15% and 90% for predicting no change", "least_change_taken_as_resolved": "57%"}, "Tauc gap": {"bar": "missed, with an error in a change of 23%, against a bar of 9% and 39% for predicting no change", "least_change_taken_as_resolved": "26%"}, "mean bond length": {"bar": "missed, with an error in a change of 2.7% among films, against a bar of 2% and 22% for predicting no change", "least_change_taken_as_resolved": "4%"}, "mean coordination number": {"bar": "missed, with an error in a change of 13% (15% among films), against a bar of 10% and 69% for predicting no change", "least_change_taken_as_resolved": "17%"}}}, "atoms_in_the_cell": {"Hf": 33, "Mg": 8, "N": 24, "O": 38}, "density_g_per_cm3": 9.134, "youngs_modulus_gpa": 160.048, "mean_coordination": 5.805, "mean_bond_length_angstrom": 2.125, "formation_energy_ev_per_atom": -2.799, "static_dielectric_constant": 26.134, "refractive_index": 2.354, "tauc_gap_ev": 3.164, "bulk_modulus_gpa": 146.502, "shear_modulus_gpa": 60.72, "electronic_dielectric_constant": 5.23, "hse06_gap_between_levels_at_gamma_ev": 3.247, "failures": [], "structure_from_the_learned_potential": {"cubic_cell_side_angstrom": 10.854, "positions_angstrom": {"Hf": [[6.0, 0.531, 0.215], [6.559, 9.143, 7.816], [6.036, 1.601, 5.691], [7.705, 2.625, 2.715], [3.7, 4.133, 7.684], [0.603, 6.517, 8.054], [8.46, 6.677, 10.164], [0.99, 4.4, 5.228], [8.72, 4.198, 7.708], [6.166, 5.931, 8.241], [0.234, 2.283, 2.482], [2.302, 1.568, 5.714], [8.919, 10.783, 1.471], [4.36, 9.883, 5.722], [8.269, 10.25, 4.887], [1.52, 0.038, 10.788], [1.544, 7.627, 4.994], [0.242, 10.089, 3.579], [6.81, 4.534, 5.175], [4.323, 0.921, 8.473], [0.335, 2.601, 8.288], [5.62, 8.344, 0.09], [7.723, 1.335, 8.053], [3.097, 8.25, 2.288], [0.389, 7.733, 0.944], [5.861, 5.538, 2.003], [9.543, 5.058, 2.621], [9.172, 7.234, 5.644], [2.372, 4.799, 2.468], [9.791, 9.308, 9.212], [4.516, 6.693, 5.206], [4.166, 2.408, 3.177], [3.056, 6.194, 10.301]], "Mg": [[3.325, 8.593, 8.107], [0.097, 4.482, 10.835], [9.47, 2.286, 5.169], [5.616, 10.296, 2.749], [1.12, 10.091, 6.976], [8.287, 7.97, 2.136], [8.151, 3.264, 10.661], [2.771, 2.683, 10.831]], "N": [[3.637, 8.491, 4.31], [5.09, 5.189, 6.548], [9.647, 7.439, 8.489], [9.188, 2.464, 8.847], [7.009, 9.806, 1.177], [0.514, 4.512, 3.207], [8.291, 0.913, 6.095], [9.734, 3.342, 1.361], [2.591, 5.936, 4.527], [5.951, 6.062, 3.932], [5.002, 8.145, 6.807], [8.502, 3.955, 4.044], [0.297, 0.326, 1.701], [0.989, 8.306, 3.067], [7.724, 5.002, 9.346], [7.14, 3.131, 6.819], [9.67, 8.999, 0.31], [6.015, 2.882, 4.038], [9.017, 1.096, 3.317], [5.821, 0.119, 7.143], [9.85, 6.207, 0.865], [6.773, 7.634, 9.261], [0.143, 6.252, 5.928], [3.132, 10.583, 7.238]], "O": [[1.899, 3.443, 6.894], [1.192, 7.108, 9.989], [10.237, 9.114, 5.377], [9.108, 9.444, 3.056], [7.12, 4.125, 1.39], [2.128, 6.579, 1.518], [0.714, 1.141, 7.03], [7.906, 5.829, 6.531], [1.611, 10.564, 4.947], [0.549, 2.194, 4.538], [4.314, 4.203, 2.113], [0.738, 10.126, 9.065], [7.792, 8.705, 6.191], [4.468, 9.435, 1.513], [2.826, 3.277, 4.458], [4.264, 2.261, 6.72], [3.611, 2.773, 9.099], [2.081, 4.506, 0.295], [6.282, 10.482, 4.518], [1.976, 9.133, 0.753], [7.769, 1.496, 0.741], [4.044, 0.849, 4.572], [5.223, 1.241, 1.908], [1.688, 8.138, 7.056], [4.493, 6.827, 1.159], [2.282, 2.544, 1.987], [8.163, 10.302, 8.716], [1.013, 2.022, 10.088], [3.897, 7.934, 9.803], [4.72, 5.223, 9.383], [7.078, 6.958, 0.997], [6.194, 1.718, 9.428], [2.503, 5.7, 8.317], [8.897, 6.821, 3.726], [10.229, 3.621, 6.438], [10.769, 4.691, 8.822], [3.408, 0.676, 10.488], [5.44, 10.017, 9.598]]}}, "structure_relaxed_by_dft": {"cubic_cell_side_angstrom": 10.852, "positions_angstrom": {"Hf": [[5.894, 0.522, 0.218], [6.526, 9.153, 7.81], [6.037, 1.666, 5.727], [7.481, 2.483, 2.685], [3.724, 4.166, 7.674], [0.643, 6.605, 8.068], [8.485, 6.769, 10.222], [1.071, 4.584, 5.329], [8.808, 4.226, 7.687], [6.235, 5.883, 8.264], [0.324, 2.234, 2.286], [2.284, 1.529, 5.733], [8.844, 10.673, 1.423], [4.314, 9.909, 5.688], [8.198, 10.262, 4.842], [1.608, 0.053, 10.785], [1.567, 7.876, 4.997], [0.192, 10.266, 3.668], [6.858, 4.586, 5.141], [4.355, 0.994, 8.466], [0.385, 2.608, 8.29], [5.616, 8.327, 0.074], [7.739, 1.361, 8.038], [3.112, 8.268, 2.255], [0.354, 7.839, 1.041], [5.839, 5.52, 1.986], [9.549, 4.92, 2.664], [9.19, 7.293, 5.746], [2.325, 4.857, 2.537], [9.792, 9.334, 9.147], [4.515, 6.71, 5.188], [4.113, 2.408, 3.198], [3.031, 6.185, 10.31]], "Mg": [[3.383, 8.68, 8.139], [0.098, 4.7, 10.803], [9.509, 2.243, 5.041], [5.625, 10.233, 2.748], [1.176, 10.119, 7.097], [8.346, 7.757, 2.275], [8.22, 3.254, 10.673], [2.806, 2.733, 10.825]], "N": [[3.701, 8.505, 4.244], [5.103, 5.231, 6.536], [9.627, 7.475, 8.396], [9.234, 2.466, 8.806], [6.946, 9.784, 1.126], [0.502, 4.305, 3.355], [8.247, 0.959, 6.033], [9.841, 3.386, 1.238], [2.564, 6.014, 4.483], [5.971, 6.089, 3.899], [4.959, 8.198, 6.785], [8.424, 3.805, 3.981], [0.254, 0.254, 1.592], [1.034, 8.456, 3.059], [7.838, 5.045, 9.367], [7.13, 3.183, 6.865], [9.557, 8.909, 0.195], [5.914, 2.946, 4.097], [8.856, 0.965, 3.269], [5.812, 0.16, 7.138], [9.804, 6.28, 1.022], [6.763, 7.621, 9.26], [0.213, 6.378, 5.958], [3.134, 10.684, 7.283]], "O": [[1.907, 3.419, 6.89], [1.097, 6.996, 10.079], [10.186, 9.175, 5.363], [9.137, 9.351, 3.02], [7.094, 4.074, 1.396], [2.076, 6.604, 1.566], [0.668, 1.144, 6.975], [7.934, 5.811, 6.55], [1.722, 10.186, 5.106], [0.563, 1.511, 4.256], [4.236, 4.237, 2.165], [0.76, 10.142, 9.107], [7.744, 8.71, 6.184], [4.431, 9.513, 1.458], [2.716, 3.228, 4.468], [4.261, 2.312, 6.716], [3.623, 2.829, 9.104], [2.057, 4.517, 0.347], [6.202, 10.455, 4.541], [1.985, 9.107, 0.673], [7.758, 1.457, 0.722], [3.956, 0.862, 4.568], [5.413, 1.301, 2.051], [1.722, 8.187, 7.162], [4.473, 6.831, 1.156], [2.333, 2.454, 1.93], [8.165, 10.311, 8.643], [1.1, 1.979, 10.047], [3.852, 7.922, 9.813], [4.732, 5.225, 9.38], [7.055, 6.96, 1.021], [6.215, 1.697, 9.438], [2.483, 5.679, 8.332], [8.903, 6.687, 3.87], [10.271, 3.613, 6.301], [10.785, 4.69, 8.744], [3.553, 0.747, 10.568], [5.415, 9.996, 9.559]]}}, "run_times": ["melt and quench on the learned potential PET-MAD-S 1.6 (with VASP's single points, to correct its pressure), 6 runs (100 to 103 atoms): 3,962 to 7,340 s each on 4 vCPUs (Intel Xeon).", "r²SCAN+rVV10 relaxation in VASP, 6 runs (100 to 103 atoms): 285 to 1,049 s each on 16 vCPUs (AMD EPYC, Intel Xeon).", "r²SCAN response to a field in VASP, 4 runs (101 to 103 atoms): 1,075 to 1,801 s each on 16 vCPUs (AMD EPYC, Intel Xeon).", "r²SCAN+rVV10 force constants in VASP, 4 runs (101 to 103 atoms): 557 to 1,037 s each on 16 vCPUs (AMD EPYC).", "r²SCAN+rVV10 elastic constants in VASP, 6 runs (100 to 103 atoms): 835 to 1,516 s each on 16 vCPUs (AMD EPYC, Intel Xeon).", "HSE06 levels in VASP, 4 runs (101 to 103 atoms): 143 to 312 s each on 16 vCPUs (AMD EPYC, Intel Xeon).", "r²SCAN optical spectrum in VASP, 4 runs (101 to 103 atoms): 625 to 980 s each on 16 vCPUs (AMD EPYC)."]}